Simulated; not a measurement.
{"formula": "InCr(BF4)F2", "space_group": "P1", "property": "piezoelectric response", "method": {"name": "r²SCAN+U (U = 1 eV on Cr), from the Berry phases and stresses of strained cells, the Born charges and the vibrations at Γ, at 0 K, with those charges from Berry phases, and with the electronic permittivity in HSE06, in its magnetic order", "program": "dft", "known_error": "In our tests of r²SCAN on three crystals like wurtzite, d₃₃ was 2 to 20% from the measured one, and a soft crystal's coefficients, or those whose electrons' and atoms' parts largely cancel, can be much further off; none of those tests was on a magnet."}, "notes": ["Perturbation theory here doesn't take r²SCAN with spin, so the electronic permittivity, on which k² and g rest in part, is HSE06's. In our tests HSE06's electronic permittivity was 5% below the measured one in MnO, and 7 to 25% below PBEsol+U's in four oxides.", "The coefficients are the independent ones of one domain, in Voigt's notation, with x along a and y in the plane of a and b. e is for a held strain, and d for a free crystal. Both change sign in the inverted crystal.", "The remaining notes are on the crystal's structure and ground state.", "In our tests on five chlorides and bromides, the gap in r²SCAN with a U was up to 1.5 eV too narrow. We have tested no fluoride, whose gap may be several eV too narrow.", "r²SCAN+U can choose the wrong magnetic order, or give one to a crystal that really has none."], "caution": "The crystal's structure or ground state is in some doubt; see the notes after the results.", "structure": {"cell": {"a": 4.822, "b": 5.489, "c": 5.922, "alpha": 96.1, "beta": 100.01, "gamma": 104.5}, "sites": [["In", "1a", 0, 0, 0], ["Cr", "1a", 0.2692, 0.7944, 0.6004], ["B", "1a", 0.6797, 0.3293, 0.461], ["F", "1a", 0.0164, 0.8353, 0.3279], ["F", "1a", 0.459, 0.4487, 0.4368], ["F", "1a", 0.5255, 0.7656, 0.8785], ["F", "1a", 0.5902, 0.1038, 0.5623], ["F", "1a", 0.7515, 0.2659, 0.2523], ["F", "1a", 0.9331, 0.4835, 0.6244]], "relaxed_in": "r²SCAN+U (U = 1 eV on Cr)", "starting_structure": "a calculated one from the Alexandria database"}, "values": {"largest_longitudinal_e_C_per_m2": 0.47, "largest_longitudinal_d_pC_per_N": 31.6, "largest_shear_d_pC_per_N": 65.5, "size_of_hydrostatic_d_pC_per_N": 21.6, "largest_longitudinal_g_mV_m_per_N": 426, "largest_thickness_coupling_k2_percent": 13.1, "largest_shear_thickness_coupling_k2_percent": 14.9, "largest_clamped_film_e31f_C_per_m2": 0.47, "largest_harvesting_figure_GPa": 3.2, "e_C_per_m2": {"e11": -0.18, "e12": 0.14, "e13": 0.25, "e14": 0.0, "e15": -0.14, "e16": 0.02, "e21": -0.08, "e22": -0.06, "e23": -0.14, "e24": -0.06, "e25": 0.0, "e26": -0.11, "e31": -0.12, "e32": -0.09, "e33": -0.23, "e34": -0.13, "e35": 0.12, "e36": 0.08}, "d_pC_per_N": {"d11": -21.3, "d12": 4.6, "d13": 31.6, "d14": 1.6, "d15": -21.8, "d16": 12.9, "d21": 1.9, "d22": 5.3, "d23": -13.2, "d24": -5.2, "d25": 7.8, "d26": -16.7, "d31": 3.6, "d32": -1.6, "d33": -16.4, "d34": -11.3, "d35": 13.2, "d36": 2.2}}, "ground_state": {"method": "r²SCAN+U", "program": "dft", "energy_above_hull_meV_per_atom": 92, "magnetic_order": "ferromagnetic", "kind_of_order_is_decided_in_this_method": false}, "notes_on_the_results": {"notes": ["Elastic constants, with the atoms free and no field: C₁₁ = 29.9, C₁₂ = 17.5, C₁₃ = 10.7, C₂₂ = 33.6, C₂₃ = 4.9, C₃₃ = 19.7, C₄₄ = 8.7, C₅₅ = 14.5 and C₆₆ = 12.9 GPa, among others.", "The longitudinal e is largest in size along (x, y, z) = (−0.42, 0.33, 0.84), at −0.47 C/m². Of that, −0.12 comes from the electrons with the atoms held, and −0.35 from the atoms' shifts.", "A plate's most nearly longitudinal thickness vibration has a coupling k² of up to 13.1%, with the plate's normal along (x, y, z) = (−0.24, 0.10, 0.97). Along it, the static permittivity with the cell held is 6.5, and the stiffness against stretching is 17 GPa. A shear thickness vibration's k² is up to 14.9%, with the normal along (x, y, z) = (−0.81, 0.00, 0.58). Its motion is along (x, y, z) = (0.39, −0.46, 0.79), with an e of 0.23 C/m² in size and a stiffness at zero field of 4.7 GPa. The static permittivity along that normal is 7.0.", "In a film that its substrate holds in the plane, the transverse coefficient e₃₁,f, which is the charge on its faces for a stretch in the plane, is up to 0.47 C/m² in size, with the film's normal along (x, y, z) = (−0.93, 0.23, 0.30). With that normal, e₃₁,f is −0.47 C/m² for a stretch along (x, y, z) = (0.31, 0.02, 0.95), against −0.18 for one across that. Of the −0.47, −0.02 comes from the electrons with the atoms held, and −0.45 from the atoms' shifts, to which the vibration at 1134 cm⁻¹ (79% B and 21% F, by kinetic energy) gives −0.28. The harvesting figure e₃₁,f²/ε is up to 3.2 GPa, with the normal along (x, y, z) = (−0.95, 0.22, 0.24), where e₃₁,f is 0.46 C/m² in size and the film's relative permittivity is 7.7.", "In size, the largest longitudinal d is 31.6 pC/N, along (x, y, z) = (−0.40, 0.22, 0.89). The largest voltage coefficient g of a plate with electrodes on its faces, which is d over the free crystal's permittivity, both along its normal, is 426 mV m/N, along (x, y, z) = (−0.32, 0.20, 0.93). The largest shear coefficient of any cut is 65.5 pC/N in size, with the field along (x, y, z) = (−0.82, 0.28, 0.50), and the shear in a plane that contains the field. The hydrostatic coefficient, which is the polarisation that an equal pressure on all sides gives, is 21.6 pC/N in size.", "For comparison, the crystal was relaxed again and calculated wholly in PBEsol, with a U of 2.8 eV on Cr. Its volume there is 3.9% larger. Its gap on the k-mesh is then 2.29 eV. That gives a largest longitudinal e of 0.39 C/m² and d of 54.4 pC/N, though a small error in the forces would change that d by more than a quarter. That relaxation, and any run in PBEsol with phonons or Berry phases, count in this record's times, but not in its values.", "The remaining notes are on the crystal's structure and ground state.", "The lowest calculated mixture of competing phases rests on the fitted energy of Cr, with which that metal's compounds are usually off by 0.1 eV for each of its atoms, and seldom by over 0.3. Alloys and other metal-rich compounds of Cr are left out in r²SCAN+U, and one of them might lower the mixture.", "The magnetic order is undecided, since the lowest states are too close to rank with confidence.", "The gap depends on the order: in r²SCAN+U and on the same k-points, another state, with opposed spins and no net moment, has a gap that is 0.15 eV wider."]}, "run_times": {"this_property": ["r²SCAN+U finite-difference Γ-point phonons with their ground state (9 atoms, 120 k-points, spin-polarised): 5.4 min on 16 vCPUs (AMD EPYC).", "r²SCAN+U single point with Berry-phase polarisation, 68 runs (9 atoms, spin-polarised): from 11 s to 21 s (both of those: 180 k-points) on 16 vCPUs (AMD EPYC), summing to 17 min.", "HSE06 single point (9 atoms, 36 k-points, spin-polarised): 1.9 min on 16 vCPUs (AMD EPYC).", "HSE06 DFPT permittivity and Born charges with their ground state (9 atoms, 36 k-points, further k-points of its own for the field's response, spin-polarised): 4.1 min on 16 vCPUs (AMD EPYC).", "PBEsol+U single point, 4 runs (9 atoms, spin-polarised): from 9 s (36 k-points, light settings) to 14 s (72 k-points) on 4 vCPUs (AMD EPYC), summing to 47 s.", "PBEsol+U single point (9 atoms, 280 k-points, spin-polarised): 17 s on 16 vCPUs (AMD EPYC).", "PBEsol+U search for the lowest filling of the orbitals, 2 runs (9 atoms, 18 k-points, spin-polarised, light settings): 7 to 9 s each on 4 vCPUs (AMD EPYC).", "PBEsol+U relaxation (9 atoms, 72 k-points, spin-polarised, 10 steps): 20 s on 16 vCPUs (AMD EPYC).", "PBEsol+U single point with band energies, 3 runs (9 atoms, 280 k-points, spin-polarised): from 12 s (bands at 74 k-points) to 22 s (bands at 241 k-points) on 16 vCPUs (AMD EPYC), summing to 49 s.", "PBEsol+U DFPT Γ-point phonons, permittivity and Born charges with their ground state (9 atoms, 96 k-points, further k-points of its own for the field's response, spin-polarised): 63 s on 16 vCPUs (AMD EPYC).", "PBEsol+U single point with Berry-phase polarisation, 13 runs (9 atoms, 100 k-points, spin-polarised): 25 to 31 s each on 4 vCPUs (AMD EPYC), summing to 6.1 min.", "Together these used 8.7 vCPU-hours."]}}